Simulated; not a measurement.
{"formula": "Ga2Te3", "space_group": "Cc", "property": "point defect", "of": {"defect": "Zn on Ga's site", "site": ["Ga", "4a", 0, 0.0866, 0]}, "method": {"name": "r²SCAN+rVV10 supercell at one k-point, searched from several starting structures in PBEsol, corrected for its size, and set against HSE06's band edges", "program": "VASP 6.6.1, with our DFT code for the band edges and the permittivity, and pydefect 0.10.1 for the correction", "known_error": "Twenty-four acceptors' levels were 0.26 eV from measured ones on average, and mostly too deep; formation energies were 0.5 eV off for Schottky and Frenkel pairs, nearly all in halides, and a like calculation of neutral oxygen vacancies was 0.8 eV off."}, "notes": ["Only the nearest neighbours are listed, so longer bonds may be left out.", "The remaining notes are on the crystal's structure and ground state.", "Without spin–orbit coupling, a narrow gap in r²SCAN+rVV10 of a compound of Sb, Te, Hg or Tl can be too wide as well as too narrow.", "With spin–orbit coupling a gap in r²SCAN+rVV10 is usually too narrow, so it needn't be nearer the real one than the gap without."], "caution": "Some of these results are doubtful; see the notes after them.", "values": {"host_band_gap_eV": 1.35, "stable_charges": [0, -1], "transition_levels": [{"charges": "0/-1", "above_valence_band_eV": 0.03, "below_conduction_band_eV": 1.32, "kind": "shallow acceptor"}], "formation_energy_with_fermi_level_at_valence_band_top_eV": {"0": 0.77, "-1": 0.79}, "formation_energy_with_fermi_level_in_mid_gap_eV": 0.12, "growth_for_these_energies": {"favours_the_defect": "most", "chemical_potentials_from_elements_at_0_K_eV": {"Zn": -1.17, "Ga": -0.88}, "in_equilibrium_with": ["solid Ga₂Te₅ from the Materials Project", "solid ZnGa₂Te₄ from the Materials Project"]}}, "structure": {"cell": {"a": 7.231, "b": 12.634, "c": 7.21, "beta": 108.83}, "sites": [["Ga", "4a", 0, 0.0866, 0], ["Ga", "4a", 0.0283, 0.2497, 0.5032], ["Te", "4a", 0.1275, 0.4176, 0.3581], ["Te", "4a", 0.1384, 0.2637, 0.8915], ["Te", "4a", 0.1697, 0.0772, 0.3873]], "relaxed_in": "r²SCAN+rVV10", "starting_structure": "a calculated one from the Materials Project"}, "ground_state": {"method": "r²SCAN+rVV10", "program": "our DFT code", "energy_above_hull_meV_per_atom": 0, "magnetic_order": "none"}, "notes_on_the_results": {"notes": ["Charges from +1 to −1 were calculated, in a supercell of 50 atoms whose images lie 11.7 Å apart. There, at one mean-value k-point, away from Γ, VASP relaxed nine defect structures with PBEsol, and then, with r²SCAN+rVV10, the best at each charge that the defect held. A relaxation stops, often at its first step in the second functional, once it is predicted to gain under 4 meV more in the first or 8 meV in the second, and that gain is counted. One that runs out of steps may have up to 50 meV left. The size correction (after Kumagai and Oba) uses a static permittivity of 12.0 to 15.3 by axis. Of two sites it is on the one that is lowest at a charge of −1, by 0.02 eV in PBEsol. Its other charges were started only there, and on another site its levels may differ.", "Aligned by the mean electrostatic potential, HSE06's valence-band top lies 0.21 eV below r²SCAN+rVV10's, and its conduction-band bottom 0.21 eV above r²SCAN+rVV10's, whose gap is 0.93 eV with the supercell's settings. These values leave out spin–orbit coupling, which narrows the ground state's gap by 0.16 eV. Unless it is said below, a deep level stays put while those edges move, so its depth changes by that edge's shift.", "The level (0/−1) is shallow: no deeper state of its hole was found by a search that began in PBEsol, and a hydrogen-like model with a calculated band mass of 0.34 free-electron masses binds it by roughly 0.027 eV.", "At a charge of −1, it has 4 Te at 2.55 to 2.66 Å, where Ga had 4 Te at 2.55 to 2.67 Å.", "With the Fermi level less than 0.55 eV below the conduction-band bottom its energy is below zero, so it would form until it had pushed the Fermi level back."]}, "run_times": {"this_property": ["Our DFT code, r²SCAN single point, 2 runs (10 atoms): 14 s (36 k-points) and 27 s (5×5×5 k-mesh) on 4 vCPUs (AMD EPYC).", "Our DFT code, r²SCAN single point with band energies (10 atoms, 36 k-points, bands at 79 k-points): 18 s on 16 vCPUs (AMD EPYC).", "Our DFT code, r²SCAN single point with band energies, 3 runs (10 atoms): from 18 s (4×4×4 k-mesh, bands at 4 k-points) to 26 s (36 k-points, bands at 46 k-points) on 4 vCPUs (AMD EPYC), summing to 68 s.", "Our DFT code, HSE06 single point with band energies (10 atoms, 60 k-points, bands at 5 k-points): 5.0 min on 16 vCPUs (AMD EPYC).", "Our DFT code, r²SCAN DFPT Γ-point phonons, permittivity and Born charges with their ground state (10 atoms, 80 k-points, 6×6×6 k-mesh for the density and further k-points of its own for the field's response): 3.9 min on 16 vCPUs (AMD EPYC).", "pydefect, finite-size charge corrections, 8 runs: 2 to 3 s each on 4 vCPUs (AMD EPYC), summing to 23 s.", "Its runs, timed or not, include those on the perfect crystal, and any on an element, but not those behind its hull of competing phases."]}}